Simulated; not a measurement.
{"formula": "PuSnOSe2", "space_group": "P4/nmm", "property": "relaxed structure and formation energy", "method": {"name": "r²SCAN+rVV10", "program": "dft", "known_error": "On compounds of Pa to Cm in our tests, with or without rVV10, it missed over 50 measured formation enthalpies by 0.07 to 0.08 eV per atom and 147 volumes by 2.2% on average."}, "notes": ["One compound that might be among its lowest competing phases, Pu₃O₃Se₂ (structure by analogy, space group Pnma, with 32 atoms in its primitive cell), went uncalculated, so the energy above the hull may be too low.", "The values with spin–orbit coupling rest on a further run, with no atom moved and the spins started along c. All the others leave it out. With Pa to Cm we haven't tested the coupling's effect on the formation energy against measurement, and it can differ much between functionals and between programs.", "The hull is built from a list of measured and predicted phases of these elements, in the same method. Most of those were relaxed by a learned potential and then loosely by DFT, which in a few left the potential's cell as it was.", "In our tests the cohesive energies of Th to Cm missed by up to 1 eV per atom.", "The density takes Pu's mass number as 244.", "The states at the Fermi level are averaged over about 0.1 eV.", "A label such as Se1 counts that element's sites, in the structure's order.", "Our list of phases has no other structure of this formula, so none was compared.", "A partly filled 5f shell has several states in r²SCAN, and a calculation can end in one that is up to 0.1 eV per atom above the lowest, with another gap and another ranking of the magnetic orders.", "The moments on plutonium are the spins alone, without the orbital moment, which opposes the spin and is usually as large or larger. The real moments on plutonium, and their order, may be quite different, or they may vanish. With five 5f electrons plutonium's real moment is about 1 μB at most, and with six it is zero, so a larger spin here doesn't mean a larger real moment.", "Plutonium has no stable isotope, so this crystal is radioactive.", "r²SCAN puts the filled 5f levels of plutonium too high and the empty ones too low, which can close a gap, and then makes its magnetic order unreliable.", "r²SCAN+rVV10 can give a metal moments that are too large, or that the real one lacks, and can choose the wrong order."], "caution": "Some of these results are doubtful; see the notes after them.", "structure": {"origin_choice": 2, "cell": {"a": 3.962, "c": 13.986}, "sites": [["Pu", "2c", 0.25, 0.25, 0.0877], ["Sn", "2c", 0.25, 0.25, 0.6219], ["O", "2a", 0.75, 0.25, 0], ["Se", "2c", 0.25, 0.25, 0.3913], ["Se", "2c", 0.25, 0.25, 0.8149]], "relaxed_in": "r²SCAN+rVV10", "before_relaxation": {"source": "a calculated one from the Alexandria database", "space_group": "P4/nmm", "origin_choice": 2, "cell": {"a": 3.972, "c": 14.45}, "sites": [["Pu", "2c", 0.25, 0.25, 0.0832], ["Sn", "2c", 0.25, 0.25, 0.6278], ["O", "2a", 0.75, 0.25, 0], ["Se", "2c", 0.25, 0.25, 0.3954], ["Se", "2c", 0.25, 0.25, 0.8178]]}}, "values": {"formation_energy_eV_per_atom": -1.789, "energy_above_hull_meV_per_atom": 0, "cohesive_energy_eV_per_atom": 4.87, "band_gap_eV": 0.0, "states_at_fermi_level_per_eV_per_atom": 0.51, "unenhanced_sommerfeld_coefficient_mJ_per_K2_per_mol_of_atoms": 1.2, "density_g_per_cm3": 8.12, "volume_Å3_per_atom": 21.95, "magnetic_order": "ferromagnetic", "kind_of_order_is_decided_in_this_method": false, "net_moment_μB_per_formula_unit": 4.52, "formation_energy_with_spin_orbit_eV_per_atom": -1.788, "band_gap_with_spin_orbit_eV": 0.0, "states_at_fermi_level_with_spin_orbit_per_eV_per_atom": 0.61, "dimensions_of_bonding": 3, "is_polar": false, "nearest_neighbours_Å": {"Pu–O": 2.33, "Sn–Se": 2.7}, "neighbours": {"Pu": "4 O at 2.33 Å and 4 Se at 3.11 Å [1 more Se at 3.82 Å]", "Sn": "6 Se (1 at 2.70, 4 at 2.81 and 1 at 3.23 Å)", "O": "4 Pu at 2.33 Å", "Se1": "5 Sn (4 at 2.81 and 1 at 3.23 Å)", "Se2": "1 Sn at 2.70 Å and 4 Pu at 3.11 Å"}, "shortest_distances_of_other_pairs_Å": {"Pu–Pu": 3.72, "Sn–Sn": 3.96}, "lowest_mixture_of_other_formulas": [{"formula": "SnSe", "space_group": "Pnma", "share_of_atoms": 0.3, "formation_energy_eV_per_atom": -0.478, "structure_is_from": "the Materials Project"}, {"formula": "PuO2", "space_group": "Fm-3m", "share_of_atoms": 0.3, "formation_energy_eV_per_atom": -3.627, "structure_is_from": "the Materials Project"}, {"formula": "Pu2Se3", "space_group": "Pnma", "share_of_atoms": 0.25, "formation_energy_eV_per_atom": -1.929, "structure_is_from": "the Materials Project"}, {"formula": "SnSe2", "space_group": "P-3m1", "share_of_atoms": 0.15, "formation_energy_eV_per_atom": -0.443, "structure_is_from": "the Materials Project"}], "energy_above_that_mixture_meV_per_atom": -9}, "notes_on_the_results": {"notes": ["DFT reaches this structure both by itself and after a learned potential has taken the relaxation's first steps. No distortion of lower symmetry was looked for, except any that an order of spins or orbitals brings, so the crystal may be unstable against one.", "Through its 4 O and 4 Se, Pu shares faces with 4 Pu, edges with 4 Pu, and corners with 4 Pu and 4 Sn. Through its 6 Se, Sn shares edges with 8 Sn, and corners with 4 Pu and 4 Sn (Sn–Se–Sn 172°).", "The strongest bonds, judged by their lengths, form a three-dimensional network, which would be layers without the Sn–Se bonds of 3.23 Å or more.", "The formation energy is relative to distorted δ-Pu (not its usual form, antiferromagnetic in r²SCAN+rVV10, unlike the real metal), grey Sn, O₂ molecules and trigonal Se.", "The magnetic order is undecided, since an order that lay near or below parallel spins in rougher runs has no final run on this structure.", "A distortion to a lower symmetry shifts atoms by up to 0.01 Å, which is averaged out in the structure that is given."]}, "run_times": {"relaxation_and_ground_state": ["The learned potential PET-OMat, first guess at the structure, which DFT may not use (10 atoms): 8 s on 4 vCPUs (AMD EPYC).", "r²SCAN+rVV10 single point, 9 runs (10 atoms, spin-polarised): from 50 s (50 k-points, light settings) to 2.4 min (196 k-points, light settings) on 4 vCPUs (Intel Xeon), summing to 15 min.", "r²SCAN+rVV10 single point, 11 runs (spin-polarised): from 26 s (10 atoms, 243 k-points, light settings) to 5.7 min (40 atoms, 64 k-points, light settings) on 16 vCPUs (Intel Xeon), summing to 19 min.", "r²SCAN+rVV10 single point (40 atoms, 64 k-points, spin-polarised, light settings): 20 min on 32 vCPUs (Intel Xeon).", "r²SCAN+rVV10 relaxation, 11 runs (spin-polarised): from 32 s (10 atoms, 64 k-points, 5 steps) to 78 min (40 atoms, 128 k-points, 8 steps) on 16 vCPUs, summing to 3.1 h.", "r²SCAN+rVV10 single point with band energies (40 atoms, 128 k-points, bands at 63 k-points, spin-polarised): 26 min on 16 vCPUs (Intel Xeon).", "r²SCAN+rVV10 single point with density of states (40 atoms, 32 k-points, 256-point k-mesh for the density of states, spin-polarised): 12 min on 16 vCPUs (Intel Xeon).", "r²SCAN+rVV10+SOC single point with density of states (40 atoms, 32 k-points, 256-point k-mesh for the density of states): 2.2 h on 16 vCPUs (Intel Xeon).", "Together these used 112 vCPU-hours."]}}